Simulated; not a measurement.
{"formula": "CsSO2F", "space_group": "Pnma", "property": "band gap under pressure", "method": {"name": "r²SCAN, from cells of slightly less and more volume with the shape and atoms relaxed, at 0 K", "program": "dft", "known_error": "In our tests of r²SCAN on nine mostly stiff crystals without moments, the gap's dE/d ln V was on average 1.0 eV from the measured one and its dE/dP 7 meV per GPa, though a soft crystal's error per GPa can be many times that."}, "notes": ["The remaining notes are on the crystal's structure and ground state.", "The gap in r²SCAN is typically 20 to 30% too narrow, by our tests."], "caution": "Some of these results are doubtful; see the notes after them.", "values": {"gap_slope_with_pressure_meV_per_GPa": -32.2, "gap_slope_with_log_volume_eV": 0.51, "least_direct_gap_slope_with_log_volume_eV": 0.6, "hydrostatic_bulk_modulus_GPa": 15.7}, "structure": {"cell": {"a": 7.868, "b": 6.734, "c": 7.96}, "sites": [["Cs", "4c", 0.1414, 0.25, 0.1112], ["S", "4c", 0.0648, 0.25, 0.6323], ["O", "8d", 0.0965, 0.0695, 0.7315], ["F", "4c", 0.2496, 0.25, 0.5076]], "relaxed_in": "r²SCAN", "starting_structure": "a calculated one from the Materials Project"}, "ground_state": {"method": "r²SCAN", "program": "dft", "energy_above_hull_meV_per_atom": 53, "band_gap_eV": 4.98, "magnetic_order": "none"}, "notes_on_the_results": {"notes": ["With 2% less and more volume (steps of 0.02 in ln V), and the shape and atoms relaxed, the pressure changes by +0.34 and −0.29 GPa, which is a bulk modulus of 15.7 GPa. Each 1% of volume changes a by 0.53%, b by 0.17% and c by 0.29%.", "The r²SCAN gap changes by −9 meV when squeezed and by +12 meV when stretched, so dE/d ln V is 0.51 eV and dE/dP is −32.2 meV per GPa.", "The least direct gap changes by −10 meV when squeezed and by +14 meV when stretched, so its dE/d ln V is 0.60 eV and its dE/dP is −38.0 meV per GPa.", "A slope of under 1 eV in the volume is within the method's error, so even its sign is unsure."]}, "run_times": {"this_property": ["r²SCAN relaxation in a fixed cell, 8 runs (20 atoms, 96 k-points): from 9 s (1 step) to 29 s (6 steps) on 16 vCPUs (AMD EPYC), summing to 2.5 min.", "r²SCAN single point with band energies, 3 runs (20 atoms, 24 k-points, bands at 31 k-points): 10 to 11 s each on 16 vCPUs (AMD EPYC), summing to 32 s.", "Together these used 49 vCPU-minutes."]}}